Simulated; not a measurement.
{"formula": "BaGeS2", "space_group": "P2_1/c", "property": "band gap under pressure", "method": {"name": "r²SCAN+rVV10, from cells of slightly less and more volume with the shape and atoms relaxed, at 0 K", "program": "dft", "known_error": "In our tests of r²SCAN on nine mostly stiff crystals without moments, the gap's dE/d ln V was on average 1.0 eV from the measured one and its dE/dP 7 meV per GPa, though a soft crystal's error per GPa can be many times that."}, "notes": ["The remaining notes are on the crystal's structure and ground state.", "The gap in r²SCAN+rVV10 is typically 20 to 30% too narrow, by our tests."], "caution": "Some of these results are doubtful; see the notes after them.", "values": {"gap_slope_with_pressure_meV_per_GPa": null, "gap_slope_with_log_volume_eV": null, "least_direct_gap_slope_with_log_volume_eV": null, "hydrostatic_bulk_modulus_GPa": 28.9}, "structure": {"cell": {"a": 5.904, "b": 11.855, "c": 6.196, "beta": 98.94}, "sites": [["Ba", "4e", 0.0835, 0.1156, 0.2594], ["Ge", "4e", 0.4335, 0.6381, 0.6931], ["S", "4e", 0.172, 0.124, 0.7716], ["S", "4e", 0.3894, 0.6706, 0.0699]], "relaxed_in": "r²SCAN+rVV10", "starting_structure": "a calculated one from the Open Quantum Materials Database"}, "ground_state": {"method": "r²SCAN+rVV10", "program": "dft", "energy_above_hull_meV_per_atom": 101, "band_gap_eV": 2.17, "magnetic_order": "none"}, "notes_on_the_results": {"notes": ["With 2% less and more volume (steps of 0.02 in ln V), and the shape and atoms relaxed, the pressure changes by +0.59 and −0.57 GPa, which is a bulk modulus of 28.9 GPa. Each 1% of volume changes a by 0.12%, b by 0.51% and c by 0.29%, and the angles too.", "The r²SCAN+rVV10 gap changes by +146 meV when squeezed and by −100 meV when stretched. Those make no single slope. The squeezed side alone gives a dE/d ln V of −7.30 eV and the stretched side −5.02, and neither counts as a result.", "The least direct gap changes by +146 meV when squeezed and by −100 meV when stretched. Those make no single slope. The squeezed side alone gives a dE/d ln V of −7.30 eV and the stretched side −5.02, and neither counts as a result.", "Its elastic constants didn't settle whether the structure is mechanically stable, and these results are for it with its symmetry kept."]}, "run_times": {"this_property": ["r²SCAN+rVV10 relaxation in a fixed cell, 9 runs (16 atoms, 84 k-points): from 17 s (3 steps) to 28 s (5 steps) on 16 vCPUs (AMD EPYC), summing to 3.4 min.", "r²SCAN+rVV10 single point with band energies, 3 runs (16 atoms, 24 k-points): from 9 s to 10 s (both of those: bands at 35 k-points) on 16 vCPUs (AMD EPYC), summing to 29 s.", "Together these used 62 vCPU-minutes."]}}